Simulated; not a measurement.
{"series": "Ions by the loss of NiPr2 from Se(NiPr2)X, in the gas", "what_changes": "the ligand X", "about": "These values are gathered from the members' own records, and the series may have further members that aren't given here. A pair of members is compared in the methods that have both. The methods disagree on it if two put it in opposite orders, each by more than any stated margin, and it's otherwise too close to tell if one is within that margin. Signs are counted likewise. A percentage is null where the mean size is within the margin. Agreement between methods doesn't show that they're right.", "quantities": [{"quantity": "the threshold at 0 K of dissociative attachment, with the electron on what is lost, in eV", "methods_and_checks": ["A threshold is the least energy that an electron has to bring for the parts at rest, with no barrier or resonance calculated, and a negative one means that the step gives out energy. Single points in PySCF, in a triple-zeta basis with diffuse functions (quadruple zeta for CCSD(T)), on ωB97X-D3(BJ) structures, with a shared spin–orbit shift and, unless the value is vertical, zero-point energy. A member may never have been made. Each ion has the lowest form that any start reached. Other isomers weren't searched for, and may lie lower. Thresholds of attachment aren't checked against measurements."], "members": [{"member": "e⁻ + SeH(NiPr2) → SeH + NiPr2⁻ (X = H)", "ωB97M-V": 1.16, "PBE0-D3(BJ)": 1.25, "r²SCAN-D4": 1.06, "B2GP-PLYP-D3(BJ)": 1.19, "CCSD(T)": 1.13}, {"member": "e⁻ + SeMe(NiPr2) → SeMe + NiPr2⁻ (X = Me)", "ωB97M-V": 1.2, "PBE0-D3(BJ)": 1.27, "r²SCAN-D4": 1.08, "B2GP-PLYP-D3(BJ)": 1.23, "CCSD(T)": 1.2}, {"member": "e⁻ + SeCl(NiPr2) → SeCl + NiPr2⁻ (X = Cl)", "ωB97M-V": 1.55, "PBE0-D3(BJ)": 1.65, "r²SCAN-D4": 1.52, "B2GP-PLYP-D3(BJ)": 1.64, "CCSD(T)": 1.57}], "agreement": {"margin": 0.05, "all methods": {"on_each_member's_sign": {"agree": 3, "disagree": 0}, "on_each_pair's_order": {"agree": 2, "disagree": 0, "too_close_to_tell": 1}}, "PBE0-D3(BJ) against ωB97M-V": {"on_each_member's_sign": {"agree": 3, "disagree": 0}, "on_each_pair's_order": {"agree": 2, "disagree": 0, "too_close_to_tell": 1}, "mean_difference": 0.0867, "mean_absolute_difference_as_percent_of_the_mean_size": 6.6, "mean_absolute_difference_in_changes_between_members_as_percent_of_their_mean_size": 7.7}, "r²SCAN-D4 against ωB97M-V": {"on_each_member's_sign": {"agree": 3, "disagree": 0}, "on_each_pair's_order": {"agree": 2, "disagree": 0, "too_close_to_tell": 1}, "mean_difference": -0.0833, "mean_absolute_difference_as_percent_of_the_mean_size": 6.4, "mean_absolute_difference_in_changes_between_members_as_percent_of_their_mean_size": 23.1}, "B2GP-PLYP-D3(BJ) against ωB97M-V": {"on_each_member's_sign": {"agree": 3, "disagree": 0}, "on_each_pair's_order": {"agree": 2, "disagree": 0, "too_close_to_tell": 1}, "mean_difference": 0.05, "mean_absolute_difference_as_percent_of_the_mean_size": 3.8, "mean_absolute_difference_in_changes_between_members_as_percent_of_their_mean_size": 15.4}, "CCSD(T) against ωB97M-V": {"on_each_member's_sign": {"agree": 3, "disagree": 0}, "on_each_pair's_order": {"agree": 2, "disagree": 0, "too_close_to_tell": 1}, "mean_difference": -0.00333, "mean_absolute_difference_as_percent_of_the_mean_size": 1.3, "mean_absolute_difference_in_changes_between_members_as_percent_of_their_mean_size": 12.8}}}, {"quantity": "the threshold at 0 K of dissociative ionisation, in eV", "methods_and_checks": ["A threshold is the least energy that an electron has to bring for the parts at rest, with no barrier or resonance calculated, and a negative one means that the step gives out energy. Single points in PySCF, in a triple-zeta basis with diffuse functions (quadruple zeta for CCSD(T)), on ωB97X-D3(BJ) structures, with a shared spin–orbit shift and, unless the value is vertical, zero-point energy. A member may never have been made. Each ion has the lowest form that any start reached. Other isomers weren't searched for, and may lie lower. The check that follows covers only the members that are marked as within it. On 16 measured thresholds of dissociative ionisation (of halomethanes, three hydrides and three carbonyls), ωB97M-V is off by a mean of 0.25 eV (2.1%), which passes the limit of 3% that was set beforehand, as do its trends."], "members": [{"member": "e⁻ + SeH(NiPr2) → SeH⁺ + NiPr2 + 2 e⁻ (X = H)", "ωB97M-V": 11.67, "PBE0-D3(BJ)": 11.67, "r²SCAN-D4": 11.53, "B2GP-PLYP-D3(BJ)": 11.64, "CCSD(T)": 11.7}, {"member": "e⁻ + SeMe(NiPr2) → SeMe⁺ + NiPr2 + 2 e⁻ (X = Me)", "ωB97M-V": 10.78, "PBE0-D3(BJ)": 10.71, "r²SCAN-D4": 10.54, "B2GP-PLYP-D3(BJ)": 10.78, "CCSD(T)": 10.88}, {"member": "e⁻ + SeCl(NiPr2) → SeCl⁺ + NiPr2 + 2 e⁻ (X = Cl)", "ωB97M-V": 11.62, "PBE0-D3(BJ)": 11.56, "r²SCAN-D4": 11.42, "B2GP-PLYP-D3(BJ)": 11.65, "CCSD(T)": 11.72}], "agreement": {"margin": 0.05, "all methods": {"on_each_member's_sign": {"agree": 3, "disagree": 0}, "on_each_pair's_order": {"agree": 2, "disagree": 0, "too_close_to_tell": 1}}, "PBE0-D3(BJ) against ωB97M-V": {"on_each_member's_sign": {"agree": 3, "disagree": 0}, "on_each_pair's_order": {"agree": 2, "disagree": 0, "too_close_to_tell": 1}, "mean_difference": -0.0433, "mean_absolute_difference_as_percent_of_the_mean_size": 0.4, "mean_absolute_difference_in_changes_between_members_as_percent_of_their_mean_size": 7.9}, "r²SCAN-D4 against ωB97M-V": {"on_each_member's_sign": {"agree": 3, "disagree": 0}, "on_each_pair's_order": {"agree": 2, "disagree": 0, "too_close_to_tell": 1}, "mean_difference": -0.193, "mean_absolute_difference_as_percent_of_the_mean_size": 1.7, "mean_absolute_difference_in_changes_between_members_as_percent_of_their_mean_size": 11.2}, "B2GP-PLYP-D3(BJ) against ωB97M-V": {"on_each_member's_sign": {"agree": 3, "disagree": 0}, "on_each_pair's_order": {"agree": 2, "disagree": 0, "too_close_to_tell": 1}, "mean_difference": 0.0, "mean_absolute_difference_as_percent_of_the_mean_size": 0.2, "mean_absolute_difference_in_changes_between_members_as_percent_of_their_mean_size": 6.7}, "CCSD(T) against ωB97M-V": {"on_each_member's_sign": {"agree": 3, "disagree": 0}, "on_each_pair's_order": {"agree": 2, "disagree": 0, "too_close_to_tell": 1}, "mean_difference": 0.0767, "mean_absolute_difference_as_percent_of_the_mean_size": 0.7, "mean_absolute_difference_in_changes_between_members_as_percent_of_their_mean_size": 7.9}}}, {"quantity": "the threshold at 0 K of dissociative attachment, with the electron on what remains, in eV", "methods_and_checks": ["A threshold is the least energy that an electron has to bring for the parts at rest, with no barrier or resonance calculated, and a negative one means that the step gives out energy. Single points in PySCF, in a triple-zeta basis with diffuse functions (quadruple zeta for CCSD(T)), on ωB97X-D3(BJ) structures, with a shared spin–orbit shift and, unless the value is vertical, zero-point energy. A member may never have been made. Each ion has the lowest form that any start reached. Other isomers weren't searched for, and may lie lower. Thresholds of attachment aren't checked against measurements."], "members": [{"member": "e⁻ + SeH(NiPr2) → SeH⁻ + NiPr2 (X = H)", "ωB97M-V": -0.18, "PBE0-D3(BJ)": -0.2, "r²SCAN-D4": -0.4, "B2GP-PLYP-D3(BJ)": -0.14, "CCSD(T)": -0.18}, {"member": "e⁻ + SeMe(NiPr2) → SeMe⁻ + NiPr2 (X = Me)", "ωB97M-V": 0.28, "PBE0-D3(BJ)": 0.27, "r²SCAN-D4": 0.08, "B2GP-PLYP-D3(BJ)": 0.32, "CCSD(T)": 0.29}, {"member": "e⁻ + SeCl(NiPr2) → SeCl⁻ + NiPr2 (X = Cl)", "ωB97M-V": -0.1, "PBE0-D3(BJ)": -0.05, "r²SCAN-D4": -0.16, "B2GP-PLYP-D3(BJ)": 0.0, "CCSD(T)": -0.05}], "agreement": {"margin": 0.05, "all methods": {"on_each_member's_sign": {"agree": 2, "disagree": 0, "too_close_to_tell": 1}, "on_each_pair's_order": {"agree": 3, "disagree": 0}}, "PBE0-D3(BJ) against ωB97M-V": {"on_each_member's_sign": {"agree": 2, "disagree": 0, "too_close_to_tell": 1}, "on_each_pair's_order": {"agree": 3, "disagree": 0}, "mean_difference": 0.00667, "mean_absolute_difference_as_percent_of_the_mean_size": 14.3, "mean_absolute_difference_in_changes_between_members_as_percent_of_their_mean_size": 15.2}, "r²SCAN-D4 against ωB97M-V": {"on_each_member's_sign": {"agree": 3, "disagree": 0}, "on_each_pair's_order": {"agree": 3, "disagree": 0}, "mean_difference": -0.16, "mean_absolute_difference_as_percent_of_the_mean_size": 85.7, "mean_absolute_difference_in_changes_between_members_as_percent_of_their_mean_size": 34.8}, "B2GP-PLYP-D3(BJ) against ωB97M-V": {"on_each_member's_sign": {"agree": 2, "disagree": 0, "too_close_to_tell": 1}, "on_each_pair's_order": {"agree": 3, "disagree": 0}, "mean_difference": 0.06, "mean_absolute_difference_as_percent_of_the_mean_size": 32.1, "mean_absolute_difference_in_changes_between_members_as_percent_of_their_mean_size": 13.0}, "CCSD(T) against ωB97M-V": {"on_each_member's_sign": {"agree": 2, "disagree": 0, "too_close_to_tell": 1}, "on_each_pair's_order": {"agree": 3, "disagree": 0}, "mean_difference": 0.02, "mean_absolute_difference_as_percent_of_the_mean_size": 10.7, "mean_absolute_difference_in_changes_between_members_as_percent_of_their_mean_size": 10.9}}}]}